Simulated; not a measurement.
{"formula": "NaPb2LaBr8", "space_group": "P2/m", "property": "relaxed structure and formation energy", "method": {"name": "r²SCAN+rVV10", "program": "dft"}, "notes": ["A learned potential took the relaxation's first steps, and DFT finished it. No distortion of lower symmetry was looked for, except any that an order of spins or orbitals brings, so the crystal may be unstable against one.", "The values with spin–orbit coupling rest on a further run, with no atom moved. All the others leave it out. In our tests on four compounds of Pb, formation energies lay 0.12 eV per atom below measured enthalpies on average without the coupling, and 0.03 below with it.", "The hull is built from a list of measured and predicted phases of these elements, in the same method. Most of those were relaxed by a learned potential and then loosely by DFT, which in a few left the potential's cell as it was.", "Without spin–orbit coupling, which lowers free atoms of Tl, Pb, Bi and Po, the cohesive energy is too high.", "A label such as Br1 counts that element's sites, in the structure's order.", "The formation energy is relative to bcc Na, fcc Pb, double hcp La and solid Br₂.", "Our list of phases has no other structure of this formula, so none was compared.", "Without spin–orbit coupling, the gap in r²SCAN+rVV10 of a halide of Tl or Pb is typically about 10% too narrow.", "With spin–orbit coupling a gap in r²SCAN+rVV10 is usually too narrow, so it needn't be nearer the real one than the gap without."], "values": {"formation_energy_eV_per_atom": -1.529, "energy_above_hull_meV_per_atom": 65, "cohesive_energy_eV_per_atom": 3.48, "band_gap_eV": 3.55, "gap_is_direct": false, "least_direct_gap_eV": 3.56, "density_g_per_cm3": 4.79, "volume_Å3_per_atom": 35.15, "magnetic_order": "none", "formation_energy_with_spin_orbit_eV_per_atom": -1.48, "band_gap_with_spin_orbit_eV": 2.87, "least_direct_gap_with_spin_orbit_eV": 2.87, "dimensions_of_bonding": 3, "is_polar": false, "nearest_neighbours_Å": {"Pb–Br": 2.93, "La–Br": 2.94, "Na–Br": 2.96}, "neighbours": {"Na": "6 Br at 2.96 Å [NaBr₆ octahedron, angles 83 to 97°]", "Pb": "6 Br (2 at 2.93, 2 at 3.03 and 2 at 3.11 Å) [PbBr₆ octahedron, angles 84 to 94°]", "La": "6 Br (4 at 2.94 and 2 at 2.95 Å) [LaBr₆ octahedron, angles 83 to 97°]", "Br1": "2 Pb at 2.93 Å and 1 Na at 2.96 Å", "Br2": "1 La at 2.95 Å and 2 Pb at 3.11 Å", "Br3": "1 La at 2.94 Å, 1 Na at 2.96 Å and 1 Pb at 3.03 Å"}, "lowest_mixture_of_other_formulas": [{"formula": "PbBr2", "space_group": "Pnma", "share_of_atoms": 0.5, "formation_energy_eV_per_atom": -1.055, "structure_is_from": "the Materials Project"}, {"formula": "LaBr3", "space_group": "P6_3/m", "share_of_atoms": 0.333, "formation_energy_eV_per_atom": -2.301, "structure_is_from": "the Materials Project"}, {"formula": "NaBr", "space_group": "Fm-3m", "share_of_atoms": 0.167, "formation_energy_eV_per_atom": -1.8, "structure_is_from": "the Materials Project"}], "energy_above_that_mixture_meV_per_atom": 65}, "structure": {"cell": {"a": 6.716, "b": 8.85, "c": 7.096, "beta": 90.36}, "sites": [["Na", "1a", 0, 0, 0], ["Pb", "2l", 0.5, 0.238, 0.5], ["La", "1b", 0, 0.5, 0], ["Br", "2m", 0.2456, 0, 0.6551], ["Br", "2n", 0.238, 0.5, 0.6523], ["Br", "4o", 0.2475, 0.2511, 0.1451]], "relaxed_in": "r²SCAN+rVV10", "before_relaxation": {"source": "a calculated one from the Alexandria database", "space_group": "P2/m", "cell": {"a": 6.881, "b": 9.062, "c": 7.233, "beta": 90.66}, "sites": [["Na", "1a", 0, 0, 0], ["Pb", "2l", 0.5, 0.2396, 0.5], ["La", "1b", 0, 0.5, 0], ["Br", "2m", 0.2634, 0, 0.6607], ["Br", "2n", 0.2495, 0.5, 0.6676], ["Br", "4o", 0.2341, 0.2552, 0.1554]]}}, "notes_on_the_results": {"notes": ["Through its 6 Br, Na shares edges with 2 La, and corners with 8 Pb. Through its 6 Br, Pb shares edges with 2 Pb, and corners with 4 Na and 4 La. Through its 6 Br, La shares edges with 2 Na, and corners with 8 Pb.", "No moments survive from a start with parallel spins.", "The band gap is indirect, from the zone-boundary point k = (0.5, 0, 0) to a point near k = (0.31, 0, −0.02). At their nearest, the two edges' k-points lie 0.18 Å⁻¹ apart. The least direct gap lies at the zone-boundary point k = (0.5, 0, 0). Here k is in the reciprocal axes of the conventional cell."], "on_the_method": {"known_error": "On compounds with a large volume per atom in our tests, it missed measured formation enthalpies by 0.06 eV per atom and volumes by 1.7% on average. Its competing phases and elements may have used any of our builds. Put on one zero, their energies agreed within 0.13 meV per atom in nine of ten, but about one magnetic run in fifty ended in another state."}}, "run_times": {"relaxation_and_ground_state": ["The learned potential PET-MAD, first guess at the structure, which DFT may not use (12 atoms): 16 s on 4 vCPUs (Intel Xeon).", "r²SCAN+rVV10 single point, 2 runs (12 atoms): 12 s (16 k-points) and 21 s (24 k-points, spin-polarised) on 4 vCPUs (Intel Xeon).", "r²SCAN+rVV10 relaxation, 2 runs (12 atoms): 12 s (24 k-points, 7 steps) and 13 s (96 k-points, 2 steps) on 16 vCPUs (Intel Xeon).", "r²SCAN+rVV10 single point with band energies, 2 runs (12 atoms, 24 k-points): 10 s (bands at 38 k-points) and 20 s (bands at 71 k-points) on 16 vCPUs (Intel Xeon).", "r²SCAN+rVV10 single point with band energies (12 atoms, 24 k-points, bands at 17 k-points): 19 s on 4 vCPUs (Intel Xeon).", "r²SCAN+rVV10+SOC single point with band energies, 2 runs (12 atoms, 16 k-points): 15 s (bands at 13 k-points) and 20 s (with a search for the band edges over many further k-points) on 16 vCPUs (Intel Xeon).", "Together these used 29 vCPU-minutes."]}}